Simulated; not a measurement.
{"formula": "Na4TlF5", "space_group": "C2/m", "property": "relaxed structure and formation energy", "method": {"name": "r²SCAN", "program": "our DFT code", "known_error": "On oxides and halides in our tests, it missed measured formation enthalpies by 0.07 eV per atom and volumes by 1% on average. Its competing phases and elements may have used any of our builds. Put on one zero, their energies agreed within 0.13 meV per atom in nine of ten, but about one magnetic run in fifty ended in another state."}, "notes": ["A learned potential took the relaxation's first steps, and DFT finished it. No distortion of lower symmetry was looked for, except any that an order of spins or orbitals brings, so the crystal may be unstable against one.", "The values with spin–orbit coupling rest on a further run, with no atom moved. All the others leave it out. In our tests on six compounds, our DFT code and VASP differed by 0.01 eV per atom on average in the coupling's effect on the formation energy.", "The hull is built from a list of measured and predicted phases of these elements, in the same method. Most of those were relaxed by a learned potential and then loosely by DFT, which in a few left the potential's cell as it was.", "Without spin–orbit coupling, which lowers free atoms of Tl, Pb, Bi and Po, the cohesive energy is too high.", "A label such as Na1 counts that element's sites, in the structure's order.", "The formation energy is relative to bcc Na, hcp Tl and F₂ molecules.", "Our list of phases has no other structure of this formula, so none was compared.", "Without spin–orbit coupling, the gap in r²SCAN of a halide of Tl or Pb is typically about 10% too narrow.", "With spin–orbit coupling a gap in r²SCAN is usually too narrow, so it needn't be nearer the real one than the gap without."], "values": {"formation_energy_eV_per_atom": -2.676, "energy_above_hull_meV_per_atom": 61, "cohesive_energy_eV_per_atom": 3.75, "band_gap_eV": 3.47, "gap_is_direct": true, "least_direct_gap_eV": 3.47, "density_g_per_cm3": 4.58, "volume_Å3_per_atom": 14.2, "magnetic_order": "none", "formation_energy_with_spin_orbit_eV_per_atom": -2.659, "band_gap_with_spin_orbit_eV": 3.25, "least_direct_gap_with_spin_orbit_eV": 3.25, "dimensions_of_bonding": 3, "is_polar": false, "nearest_neighbours_Å": {"Na–F": 2.23, "Tl–F": 2.67}, "neighbours": {"Na1": "6 F (5 at 2.23 to 2.35 and 1 at 2.93 Å) [NaF₆ octahedron, uneven bonds, angles 81 to 99°]", "Na2": "6 F (1 at 2.29, 3 at 2.34 and 2 at 2.37 Å) [NaF₆ octahedron, angles 86 to 97°]", "Tl": "6 F (2 at 2.67 and 4 at 2.68 Å) [TlF₆ octahedron, angles 77 to 103°]", "F1": "6 Na (2 at 2.30 and 4 at 2.34 Å)", "F2": "5 Na (1 at 2.29, 2 at 2.35 and 2 at 2.37 Å) and 1 Tl at 2.67 Å", "F3": "4 Na (2 at 2.23, 1 at 2.34 and 1 at 2.93 Å) and 2 Tl at 2.68 Å"}, "shortest_distances_of_other_pairs_Å": {"Na–Na": 3.26, "Tl–Tl": 3.35, "Na–Tl": 3.46}, "lowest_mixture_of_other_formulas": [{"formula": "NaF", "space_group": "Fm-3m", "share_of_atoms": 0.8, "formation_energy_eV_per_atom": -2.951, "structure_is_from": "the Materials Project"}, {"formula": "TlF", "space_group": "Pbcm", "share_of_atoms": 0.2, "formation_energy_eV_per_atom": -1.882, "structure_is_from": "the Materials Project"}], "energy_above_that_mixture_meV_per_atom": 61}, "structure": {"cell": {"a": 11.141, "b": 3.347, "c": 8.666, "beta": 118.48}, "sites": [["Na", "4i", 0.1927, 0, 0.7692], ["Na", "4i", 0.402, 0, 0.5937], ["Tl", "2a", 0, 0, 0], ["F", "2c", 0, 0, 0.5], ["F", "4i", 0.2092, 0, 0.3261], ["F", "4i", 0.3919, 0, 0.1428]], "relaxed_in": "r²SCAN", "before_relaxation": {"source": "a calculated one from the Alexandria database", "space_group": "C2/m", "cell": {"a": 11.395, "b": 3.417, "c": 8.803, "beta": 118.32}, "sites": [["Na", "4i", 0.1906, 0, 0.7696], ["Na", "4i", 0.4009, 0, 0.5933], ["Tl", "2a", 0, 0, 0], ["F", "2c", 0, 0, 0.5], ["F", "4i", 0.2094, 0, 0.3241], ["F", "4i", 0.394, 0, 0.1425]]}}, "notes_on_the_results": {"notes": ["Through its 6 F, Na1 shares edges with 9 Na and 3 Tl, and corners with 4 Na (Na–F–Na 162 to 180°) and 2 Tl. Through its 6 F, Na2 shares edges with 10 Na and 2 Tl, and corners with 5 Na (Na–F–Na 162 to 180°) and 1 Tl. Through its 6 F, Tl shares edges with 10 Na and 2 Tl, and corners with 6 Na.", "The relaxed crystal is itself among the listed phases, one from Alexandria.", "No moments survive from a start with parallel spins.", "The band gap is direct, at the zone-boundary point k = (0.5, 0.5, −0.5). Here k is in the reciprocal axes of the conventional cell."]}, "run_times": {"relaxation_and_ground_state": ["The learned potential PET-MAD, first guess at the structure, which DFT may not use (10 atoms): 10 s on 4 vCPUs (AMD EPYC).", "Our DFT code, r²SCAN single point, 3 runs (10 atoms): from 6 s (48 k-points) to 13 s (288 k-points) on 4 vCPUs (Intel Xeon), summing to 31 s.", "Our DFT code, r²SCAN relaxation (10 atoms, 81 k-points, 4 steps): 12 s on 4 vCPUs (Intel Xeon).", "Our DFT code, r²SCAN single point with band energies, 2 runs (10 atoms, 81 k-points): 11 s (bands at 46 k-points) and 19 s (bands at 132 k-points) on 4 vCPUs (Intel Xeon).", "Our DFT code, r²SCAN+SOC single point with band energies, 2 runs (10 atoms, 48 k-points): 10 s (with a search for the band edges over many further k-points) and 11 s (bands at 10 k-points) on 16 vCPUs (Intel Xeon).", "Together these used 11 vCPU-minutes."]}}